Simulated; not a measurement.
{"material": "amorphous Ge₁₂Te₈₈", "nominal_atomic_percent": {"Ge": 12.0, "Te": 88.0}, "how_its_cells_were_made": "A learned potential (a NEP) cooled 6 melts of about 100 atoms (starting temperature 1200 K) at 0.7 K/ps, under 0.3 GPa, and another, PET-MAD, annealed them. VASP, in r²SCAN+rVV10 without spin, then relaxed each glass's atoms and volume at 0 K. The melts were cooled under a load, which was chosen to bring six trial glasses near their measured densities. So fast a quench leaves more disorder than a real glass has, and the composition may really crystallise or unmix.", "cell": "Number 3 of 6. One cell's values scatter about the glass's.", "atoms_in_the_cell": {"Ge": 12, "Te": 88}, "structure": {"method": "A learned potential's quench, last relaxed in r²SCAN+rVV10 by our DFT code.", "cubic_cell_side_angstrom": 15.276, "positions_angstrom": {"Ge": [[11.3, 5.29, 6.75], [7.94, 14.15, 9.55], [2.18, 8.16, 8.9], [5.54, 6.34, 0.24], [5.12, 2.53, 1.22], [9.1, 7.05, 9.47], [7.52, 3.11, 4.04], [2.82, 6.17, 11.79], [10.19, 7.74, 13.01], [7.65, 3.98, 7.65], [6.61, 13.46, 1.49], [10.6, 14.79, 12.18]], "Te": [[4.27, 8.24, 10.69], [7.84, 6.28, 1.48], [4.06, 13.93, 1.59], [10.85, 6.72, 0.05], [3.73, 4.61, 9.72], [0.46, 7.28, 10.68], [5.07, 8.49, 4.2], [4.94, 8.85, 0.39], [11.52, 10.03, 12.84], [6.14, 1.91, 8.12], [2.03, 4.28, 14.87], [9.27, 12.68, 11.28], [10.9, 4.65, 4.21], [7.2, 11.68, 3.39], [1.84, 2.09, 6.86], [12.09, 15.04, 9.87], [5.85, 5.34, 13.1], [0.68, 8.16, 1.89], [4.06, 3.38, 5.82], [10.19, 3.56, 8.34], [11.41, 11.35, 8.55], [14.3, 12.3, 12.33], [4.06, 4.95, 1.9], [12.14, 7.64, 3.47], [14.06, 11.77, 7.85], [10.85, 6.03, 11.15], [12.07, 14.68, 5.36], [14.36, 9.08, 14.89], [2.16, 10.85, 8.72], [12.5, 13.86, 13.93], [7.79, 3.44, 1.37], [2.31, 8.89, 14.54], [11.16, 12.13, 4.8], [3.03, 6.19, 7.26], [13.43, 6.59, 14.16], [14.62, 14.52, 1.58], [8.91, 0.63, 13.99], [15.26, 11.62, 4.72], [8.14, 9.35, 10.33], [2.63, 1.81, 9.62], [5.15, 14.0, 12.09], [5.78, 8.53, 6.94], [6.86, 5.69, 9.47], [14.33, 7.85, 7.83], [9.79, 2.16, 4.78], [2.42, 7.83, 4.79], [4.47, 3.0, 13.71], [0.48, 3.83, 12.51], [2.77, 10.25, 12.01], [3.4, 11.43, 6.28], [0.82, 1.43, 0.77], [7.93, 0.22, 2.39], [11.9, 0.28, 1.61], [9.71, 8.87, 3.98], [14.87, 1.24, 13.07], [12.56, 9.5, 10.33], [10.4, 7.71, 7.3], [5.73, 1.23, 4.15], [12.14, 3.17, 13.69], [1.28, 12.9, 13.75], [6.98, 5.24, 5.41], [5.28, 11.54, 13.36], [12.22, 2.93, 1.19], [7.75, 10.42, 6.84], [8.74, 10.05, 1.53], [2.75, 14.28, 6.56], [7.68, 12.49, 14.61], [1.72, 14.27, 9.25], [10.75, 11.97, 0.57], [8.88, 14.02, 7.08], [0.76, 14.33, 4.33], [13.63, 1.94, 10.45], [14.26, 8.54, 5.11], [13.99, 14.57, 7.46], [2.14, 15.19, 12.36], [0.92, 4.74, 4.0], [9.45, 3.18, 13.1], [7.74, 1.38, 10.34], [5.45, 13.28, 9.4], [4.0, 11.39, 2.9], [14.98, 2.28, 4.18], [13.11, 2.3, 6.29], [6.34, 12.84, 6.39], [1.24, 11.17, 2.21], [13.85, 5.0, 7.39], [12.69, 11.58, 2.56], [15.03, 5.4, 1.56], [7.66, 8.36, 12.89]]}}, "density": {"method": "The volume that VASP's r²SCAN+rVV10 gave after the learned potential's quench.", "known_error": "It was about 4% under the measured density in 32 chalcogenide glasses and films.", "g_per_cm3": 5.64}, "thermal_conductivity": {"method": "Calculated by the harmonic theory of Allen and Feldman, in r²SCAN+rVV10 without spin, by our plane-wave PAW DFT code. That relaxed the cell's atoms again at its volume, to 0.003 eV/Å, and found its force constants by perturbation theory, at 300 eV and Γ. They were interpolated to 4×4×4 wavevectors. The long-ranged forces of the Born charges are left out in this cell, and the levels there are smeared by 0.05 eV. A mode's diffusivity sums its couplings to the others by the heat flux, and we gave that sum's delta function a Gaussian's standard deviation of 0.26 meV, which is four spacings of the lower half of the modes. The modes have Bose–Einstein statistics, and the structure is frozen at every temperature. Anharmonicity, the long free paths of sound waves, any electrons' heat and a film's interfaces are left out.", "known_error": "It usually reads low, and it failed its check on changes. For about 35 chalcogenide glasses and films at room temperature, it gave a median of about 0.75 of the measured value, and 0.6 to 1.15 for eight in ten. Most bulk selenides read about 0.7, as did Ge₂Sb₂Te₅, the best-measured film, while one laboratory's films and two Te-rich glasses mostly read high. It followed the changes among bulk Ge–Ga–Se glasses, but among like tellurides it did worse than assuming none. Other temperatures are unchecked, and many such glasses soften or crystallise below 600 K.", "cautions": ["Some of these results are doubtful; see the notes after them."], "at_300_k_w_per_m_k": 0.145, "along_x_y_and_z_at_300_k_w_per_m_k": [0.133, 0.165, 0.137], "by_temperature_w_per_m_k": {"100 K": 0.138, "150 K": 0.142, "200 K": 0.144, "250 K": 0.144, "300 K": 0.145, "400 K": 0.145, "500 K": 0.145, "600 K": 0.146}, "notes_on_the_results": {"cautions": ["In this cell, some interpolated modes away from Γ are imaginary, and are left out.", "In this cell, halving or doubling the Gaussian changes the value at 100 K by 10%.", "Its response to a field was very uneven, or off by over 10% by the program's estimate, so it was run again without the field."]}}, "run_times": ["r²SCAN+rVV10 relaxation, perturbation theory with a field and Allen–Feldman sums in our DFT code (100 atoms): 3,483 s on 16 vCPUs (AMD EPYC).", "r²SCAN+rVV10 relaxation, perturbation theory and Allen–Feldman sums in our DFT code (100 atoms): 3,025 s on 16 vCPUs (AMD EPYC)."]}